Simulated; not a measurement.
{"formula": "CsTlB2Cl8", "space_group": "R-3", "property": "Bader charges", "method": {"name": "r²SCAN+rVV10, with Bader's analysis of the density", "program": "our DFT code", "known_error": "In our tests on over 100 crystals, our DFT code's and VASP's mean charges of an element differed by 0.01 e in the median, and by about 0.3 e at most, in perchlorates, where our DFT code's match a calculation with all the electrons."}, "notes": ["A Bader charge is not an oxidation state: in a salt it's usually smaller, and in an alloy it also counts how the atoms share the space.", "Our own script averages the atoms' charges, and gives any maximum of the density on a bond between two like atoms of a non-metal or metalloid to those atoms.", "The values leave out spin–orbit coupling.", "The remaining notes are on the crystal's structure and ground state.", "Without spin–orbit coupling, the gap in r²SCAN+rVV10 of a halide of Tl or Pb is typically about 10% too narrow.", "With spin–orbit coupling a gap in r²SCAN+rVV10 is usually too narrow, so it needn't be nearer the real one than the gap without."], "structure": {"cell": {"a": 6.359, "c": 28.023}, "sites": [["Cs", "3a", 0, 0, 0], ["Tl", "3b", 0, 0, 0.5], ["B", "6c", 0, 0, 0.2538], ["Cl", "6c", 0, 0, 0.32], ["Cl", "18f", 0.0276, 0.4376, 0.4354]], "relaxed_in": "r²SCAN+rVV10", "starting_structure": "a calculated one from the Alexandria database"}, "values": {"mean_charges_e": {"Cs": 0.88, "Tl": 0.81, "B": 2.04, "Cl": -0.72}, "mean_basin_volumes_Å3": {"Cs": 35.7, "Tl": 33.0, "B": 2.5, "Cl": 31.1}}, "ground_state": {"method": "r²SCAN+rVV10", "program": "our DFT code", "energy_above_hull_meV_per_atom": 8, "magnetic_order": "none"}, "run_times": {"this_property": ["Our DFT code, r²SCAN+rVV10 single point with Bader charges (12 atoms, 196 k-points): 9 s on 16 vCPUs (Intel Xeon)."]}}